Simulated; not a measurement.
{"formula": "YAuOTe", "space_group": "P4/nmm", "property": "refractive index and optical absorption", "method": {"name": "r²SCAN by independent particles, moved to HSE06's gap, without excitons, local fields, phonons or spin–orbit coupling", "program": "dft", "known_error": "In our tests on 54 crystals with direct gaps over 1.2 eV, it missed the refractive index measured below the gap by 3% on average, while Abbe numbers were about a quarter too high, and absorption near the edge was often only half the measured."}, "notes": ["If p, d or f levels of Au and Te form a band edge, spin–orbit coupling mixes them, which can shrink the spread between polarisations.", "The onsets share the error of HSE06's gap. In our tests on 150 semiconductors to which it gave 1 to 4 eV, HSE06 missed the measured gap by 0.3 eV on average, and was up to about 1 eV too narrow in ionic ones.", "The remaining notes are on the crystal's structure and ground state.", "With spin–orbit coupling a gap in r²SCAN is usually too narrow, so it needn't be nearer the real one than the gap without."], "caution": "Some of these results are doubtful; see the notes after them.", "values": {"refractive_index_at_long_wavelengths": 3.1, "electronic_permittivity": 9.61, "refractive_index_at_589_nm": 3.2, "refractive_index_at_589_nm_by_polarisation": {"across c": 2.95, "along c": 3.71}, "birefringence_at_long_wavelengths": 0.12, "birefringence_at_589_nm": 0.766, "abbe_number": null, "onset_of_direct_absorption_at_1_per_μm_eV": 1.54, "onset_above_band_gap_eV": 0.13, "onset_of_direct_absorption_at_10_per_μm_eV": 1.94, "direct_absorption_at_589_nm_per_μm": 11, "efficiency_of_an_ideal_solar_cell_0.5_μm_thick_by_direct_absorption_percent": 28.4}, "structure": {"origin_choice": 2, "cell": {"a": 4.007, "c": 10.123}, "sites": [["Y", "2c", 0.25, 0.25, 0.3946], ["Au", "2a", 0.75, 0.25, 0], ["O", "2b", 0.75, 0.25, 0.5], ["Te", "2c", 0.25, 0.25, 0.7872]], "relaxed_in": "r²SCAN", "starting_structure": "a calculated one from the Open Quantum Materials Database"}, "ground_state": {"method": "r²SCAN", "program": "dft", "energy_above_hull_meV_per_atom": 137, "magnetic_order": "none"}, "notes_on_the_results": {"notes": ["Every transition is moved up by 0.40 eV, which makes the least direct gap 1.47 eV, as in HSE06. The band gap in HSE06 is 1.40 eV, and without phonons nothing is absorbed between the two.", "The transition across r²SCAN's least direct gap, at Γ, is allowed: its Kane energy 2|p|²/m is 2.45 eV, as a mean over polarisations (3.7 across c and 0.00 along c). That is summed over the 2 transitions within about 0.03 eV of the lowest.", "Some polarisation reaches 1 per μm at 1.51 eV, and at 1.88 eV all of them do, a spread of 0.37 eV. By axis, it is first reached at 1.51 eV across c and 1.88 eV along c.", "Up to 8 eV, the mean ε₂, smoothed by 0.1 eV, has peaks of 3.6 at 2.0 eV, 15 at 3.6 eV, 12 at 5.7 eV and 5.9 at 7.2 eV.", "Light of 589 nm lies above the direct gap, so the index there is the real part of a complex one, which we haven't tested and which can change fast with the wavelength. The mean index doesn't rise from 656 nm to 486, where it is 3.53 and 3.44, so it has no Abbe number.", "Sunlight (AM1.5G) offers 32.7 mA/cm² above the band gap of 1.40 eV, of which a film 500 nm thick on a mirror, with no reflection at its front, absorbs 28.0 by direct transitions. With only the radiative loss of a perfect absorber with that gap, a film's efficiency would be 28.4%.", "Spin–orbit coupling, which is left out, narrows the least direct gap by 0.21 eV, and may move the onsets by as much.", "The remaining notes are on the crystal's structure and ground state.", "Without spin–orbit coupling, a narrow gap in r²SCAN of a compound of Sb, Te, Hg or Tl can be too wide as well as too narrow."]}, "run_times": {"this_property": ["HSE06 single point with band energies (8 atoms, 147 k-points, bands at 6 k-points): 15 s on 16 vCPUs (AMD EPYC).", "r²SCAN single point with independent-particle optics (8 atoms, 100 k-points, 50-point k-mesh for the optics, 94 bands, k·p interpolation between the k-points): 45 s on 4 vCPUs (Intel Xeon).", "r²SCAN single point with independent-particle optics (8 atoms, 100 k-points, 1 k-point for the optics, 22 empty bands): 10 s on 4 vCPUs (Intel Xeon).", "Together these used 7.7 vCPU-minutes."]}}